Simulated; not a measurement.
{"formula": "AgAu4Sb", "space_group": "Cmmm", "property": "orbital make-up of the electronic states", "method": {"name": "r²SCAN, with Löwdin's projections of the states", "program": "our DFT code", "known_error": "In our tests on 61 crystals, our DFT code and VASP agreed within 0.05 eV on a centre and 1 point on a share nine times in ten, but another choice of orbitals often changes a share by 10 to 60% of itself, and typically moves a centre by 0.1 eV, or by 0.3 for an early metal's d and 0.7 for a metal's p."}, "notes": ["Our DFT code projects the states on free atoms' orbitals, made orthogonal by Löwdin's method, and our own script averages over energy, so counts and shares are approximate.", "A shell's centre is the mean energy of the middle 80% of its filled states, over all its element's atoms, and its marks are the means around their 10% and 90% points. Its count includes its share of the bonds, so a formally empty shell has one too.", "Energies are from the Fermi level, and states are counted down to −12 eV, or −17 for Sb 5s and Sb 5p. A shell may have gaps between its marks, so its centre is a mean and needn't be a level. Weight in a distant band can pull a mark far out, and the centre too.", "Densities of states are of both spins, and are converged to about 5%, except beside narrow peaks and in dips. Those at the Fermi level are averaged over about 0.1 eV, so beside a steep edge they take in its tail.", "These states are calculated without spin–orbit coupling, which would split Au 5d and Sb 5p."], "caution": "Some of these results are doubtful; see the notes after them.", "values": {"filled_shells": {"Ag 4d": {"electrons_per_atom": 9.9, "centre_eV": -4.56, "lower_mark_eV": -6.1, "upper_mark_eV": -3.1}, "Au 5d": {"electrons_per_atom": 9.7, "centre_eV": -4.54, "lower_mark_eV": -6.2, "upper_mark_eV": -2.9}, "Sb 5s": {"electrons_per_atom": 1.9, "centre_eV": -9.45, "lower_mark_eV": -11.5, "upper_mark_eV": -2.0}, "Sb 5p": {"electrons_per_atom": 3.4, "centre_eV": -4.48, "lower_mark_eV": -7.4, "upper_mark_eV": -0.7}}, "states_at_the_fermi_level_per_eV_per_atom": 0.32, "mean_states_per_eV_per_atom_in_ranges_from_the_fermi_level": {"−1.5 to 0 eV": 0.31, "−0.3 to 0 eV": 0.33, "0 to 0.3 eV": 0.33, "0 to 1.5 eV": 0.29}, "shares_at_the_fermi_level_percent": {"Sb 5p": 27, "Au 5d": 18, "Sb 5s": 3, "Ag 4d": 3, "the rest": 48}, "states_at_the_fermi_level_per_eV_per_atom_of_its_element": {"Ag 4d": 0.058, "Au 5d": 0.086, "Sb 5s": 0.062, "Sb 5p": 0.52}}, "structure": {"cell": {"a": 5.048, "b": 8.946, "c": 5.015}, "sites": [["Ag", "2a", 0, 0, 0], ["Au", "4i", 0, 0.3281, 0], ["Au", "4j", 0, 0.1642, 0.5], ["Sb", "2c", 0.5, 0, 0.5]], "relaxed_in": "r²SCAN", "starting_structure": "a calculated one from the Alexandria database"}, "ground_state": {"method": "r²SCAN", "program": "our DFT code", "energy_above_hull_meV_per_atom": 105, "magnetic_order": "none"}, "notes_on_the_results": {"notes": ["Within 1.5 eV of the Fermi level the density of states, per eV and atom and averaged over about 0.1 eV, is highest (0.41) at the upper end of that range. Within 1.5 eV of the Fermi level it is lowest (0.23) at +0.85 eV.", "The rest of the states lies in shells that aren't named, such as most elements' outer s, or in no orbital, as between the atoms. At the Fermi level it is so large that the named shells are a poor description. Most metals' empty p shells aren't projected on, so their neighbours' counts and shares take in part of that weight."]}, "run_times": {"this_property": ["Our DFT code, r²SCAN single point with density of states (6 atoms, 448 k-points, 2,925-point k-mesh for the density of states): 18 s on 16 vCPUs (AMD EPYC)."]}}